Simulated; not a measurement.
{"formula": "ScTaP", "space_group": "Pnma", "property": "Bader charges", "method": {"name": "r²SCAN, with Bader's analysis of the density", "program": "our DFT code", "known_error": "In our tests on over 100 crystals, our DFT code's and VASP's mean charges of an element differed by 0.01 e in the median, and by about 0.3 e at most, in perchlorates, where our DFT code's match a calculation with all the electrons."}, "notes": ["A Bader charge is not an oxidation state: in a salt it's usually smaller, and in an alloy it also counts how the atoms share the space.", "Our own script averages the atoms' charges, and gives any maximum of the density on a bond between two like atoms of a non-metal or metalloid to those atoms.", "Electrons between the atoms, as in an electride, count as an atom's unless the density has a maximum there.", "The values leave out spin–orbit coupling."], "values": {"mean_charges_e": {"Sc": 1.47, "Ta": 0.34, "P": -1.81}, "mean_basin_volumes_Å3": {"Sc": 11.0, "Ta": 18.5, "P": 21.2}}, "structure": {"cell": {"a": 6.903, "b": 3.567, "c": 8.253}, "sites": [["Sc", "4c", 0.0354, 0.25, 0.1639], ["Ta", "4c", 0.135, 0.25, 0.5565], ["P", "4c", 0.2614, 0.25, 0.8557]], "relaxed_in": "r²SCAN", "starting_structure": "a calculated one from the Alexandria database"}, "ground_state": {"method": "r²SCAN", "program": "our DFT code", "energy_above_hull_meV_per_atom": 47, "magnetic_order": "none"}, "run_times": {"this_property": ["Our DFT code, r²SCAN single point with Bader charges (12 atoms, 420 k-points): 47 s on 4 vCPUs (AMD EPYC)."]}}